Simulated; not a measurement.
{"formula": "Pd2PtAu8", "space_group": "C2/m", "property": "Bader charges", "method": {"name": "r²SCAN, with Bader's analysis of the density", "program": "our DFT code", "known_error": "In our tests on over 100 crystals, our DFT code's and VASP's mean charges of an element differed by 0.01 e in the median, and by about 0.3 e at most, in perchlorates, where our DFT code's match a calculation with all the electrons."}, "notes": ["A Bader charge is not an oxidation state: in a salt it's usually smaller, and in an alloy it also counts how the atoms share the space.", "Our own script averages the atoms' charges, and gives any maximum of the density on a bond between two like atoms of a non-metal or metalloid to those atoms.", "Electrons between the atoms, as in an electride, count as an atom's unless the density has a maximum there.", "The values leave out spin–orbit coupling."], "structure": {"cell": {"a": 14.613, "b": 4.09, "c": 6.4, "beta": 105.17}, "sites": [["Pd", "4i", 0.2732, 0, 0.3635], ["Pt", "2a", 0, 0, 0], ["Au", "4i", 0.0933, 0, 0.4549], ["Au", "4i", 0.1816, 0, 0.9096], ["Au", "4i", 0.3614, 0, 0.8131], ["Au", "4i", 0.4546, 0, 0.2697]], "relaxed_in": "r²SCAN", "starting_structure": "a calculated one from the Alexandria database"}, "values": {"mean_charges_e": {"Pd": 0.08, "Pt": -0.1, "Au": -0.01}, "mean_basin_volumes_Å3": {"Pd": 15.3, "Pt": 17.2, "Au": 17.1}}, "ground_state": {"method": "r²SCAN", "program": "our DFT code", "energy_above_hull_meV_per_atom": 18, "magnetic_order": "none"}, "run_times": {"this_property": ["Our DFT code, r²SCAN single point with Bader charges (11 atoms, 540 k-points): 21 s on 16 vCPUs (AMD EPYC)."]}}